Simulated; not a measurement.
{"formula": "CsCuZrBr6", "space_group": "C2", "property": "effective masses", "method": {"name": "r²SCAN+rVV10 without spin–orbit coupling or phonons, as the bare bands' conductivity masses, averaged over each edge's carriers at 300 K", "program": "The DFT code and BoltzTraP2 26.3.1"}, "notes": ["A carrier's mass is the harmonic mean over directions.", "The distance to the next band is the least at one k-point, among the states within 0.1 eV of the edge.", "Values are capped at 50 mₑ. A heavier mass is only rough, and the interpolation's noise can make it far too light.", "Coordinates of k are in the reciprocal axes of the conventional cell.", "The remaining notes are on the crystal's structure and ground state.", "r²SCAN binds monovalent Cu in halides too weakly against divalent Cu and the metal, by 0.3 to 0.5 eV for each Cu atom in our tests against measurement. So it makes the real CuCl, CuBr and CuI unstable, and halides with less Cu too stable.", "r²SCAN+rVV10 puts Cu's and Ag's filled d levels too high, so such a compound's gap is typically 1 to 2 eV too narrow, and can close."], "caution": "Some of these results are doubtful; see the notes after them.", "values": {"electron_mass_mₑ": 3.9, "electron_masses_by_direction_mₑ": {"along a": 2.0, "along b": 4.0, "normal to the ab plane": "over 50"}, "electron_density_of_states_mass_mₑ": 5.8, "effective_density_of_conduction_states_at_300_K_per_cm3": 3.5e+20, "conduction_bottom_at": "zone-boundary point k = (0, 1, 0)", "distance_to_the_next_conduction_band_eV": 0.04, "hole_mass_mₑ": 8.2, "hole_masses_by_direction_mₑ": {"along b": 3.8, "along a": 11, "normal to the ab plane": "over 50"}, "hole_density_of_states_mass_mₑ": 9.9, "effective_density_of_valence_states_at_300_K_per_cm3": 7.8e+20, "valence_top_at": "zone-boundary point k = (0, 1, 0.5)", "distance_to_the_next_valence_band_eV": 0.05}, "structure": {"cell": {"a": 6.34, "b": 12.733, "c": 7.959, "beta": 94.09}, "sites": [["Cs", "2a", 0, 0, 0], ["Cu", "2b", 0, 0.4849, 0.5], ["Zr", "2b", 0, 0.7288, 0.5], ["Br", "4c", 0.2272, 0.589, 0.3443], ["Br", "4c", 0.2353, 0.8719, 0.3517], ["Br", "4c", 0.2388, 0.238, 0.2324]], "relaxed_in": "r²SCAN+rVV10", "starting_structure": "a calculated one from the Alexandria database"}, "ground_state": {"method": "r²SCAN+rVV10", "program": "dft", "energy_above_hull_meV_per_atom": 71, "magnetic_order": "none"}, "notes_on_the_results": {"notes": ["Electrons, whose edge lies at the zone-boundary point k = (0, 1, 0): 2.05 mₑ along a, 3.97 along b and 50 normal to the ab plane, with a harmonic mean of 3.95. Their density-of-states mass, with all bands and valleys, is 5.82 mₑ. At the edge's own wavevector, the next band lies 0.28 eV higher. Among the states within 0.1 eV of the edge, that vertical distance falls to about 0.04 eV.", "The valence band comes within 0.02 eV of its top at the zone-boundary point k = (0, 1, 0) too.", "Holes, whose edge lies at the zone-boundary point k = (0, 1, 0.5): 3.82 mₑ along b, 11.2 along a and 61 normal to the ab plane, with a harmonic mean of 8.16. Their band comes within 0.02 eV of that edge at the zone-boundary point k = (0, 1, 0), where the gap counts as direct. Their density-of-states mass, with all bands and valleys, is 9.86 mₑ. At the edge's own wavevector, the next band lies 0.45 eV lower. Among the states within 0.1 eV of the edge, that vertical distance falls to about 0.05 eV.", "HSE06 puts the conduction bottom at zone-boundary point k = (0, 1, 0.5), so the electrons' masses may differ from these."], "on_the_method": {"known_error": "We have no test on bands as narrow as its electrons' and holes', whose masses depend strongly on the functional, and whose real carriers often hop as small polarons."}}, "run_times": {"this_property": ["r²SCAN+rVV10 single point with band energies, 5 runs (9 atoms, 36 k-points): from 8 s (bands at 53 k-points) to 33 s (bands at 320 k-points) on 16 vCPUs (Intel Xeon), summing to 2.0 min.", "r²SCAN+rVV10 single point with band energies (9 atoms, 36 k-points, bands at 1 k-point): 16 s on 4 vCPUs (Intel Xeon).", "BoltzTraP2, band interpolation and Boltzmann transport (9 atoms, 6 bands, 575 irreducible k-points): 7 s on 4 vCPUs (AMD EPYC).", "Together these used 34 vCPU-minutes."]}}